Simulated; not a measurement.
{"formula": "MgNb3Se6", "space_group": "P6_322", "property": "optical response and colour of a metal", "method": {"name": "r²SCAN", "program": "dft", "known_error": "In our tests on 21 metals, its reflectance near 633 nm missed the measured one by 4 percentage points in the median, but by 19 to 28 in copper, TiN and AuAl₂, and in an earlier test by 38 in VN."}, "notes": ["The spectrum is that of independent particles, without local fields or spin–orbit coupling. The free electrons' damping isn't calculated, but taken as 0.1 eV. The transitions between bands are smeared by 0.1 eV, and their lifetimes, which would smooth peaks and dips, are left out.", "A reflectance is a flat surface's at normal incidence, and the colour is that of its mirror reflection in daylight. They and ε are means over polarisations. The film is free-standing and has that mean ε, and the sunlight is AM1.5G. The sphere is far smaller than the wavelength, and a value for a range is a mean over photon energy.", "The lowest plasmon is taken as the first energy at which ε₁ rises through zero with an ε₂ under 2, or under 5 if that zero is sharp. The strongest peak of energy loss can lie far higher."], "structure": {"cell": {"a": 6.068, "c": 13.485}, "sites": [["Mg", "2c", "1/3", "2/3", 0.25], ["Nb", "2a", 0, 0, 0], ["Nb", "4f", "1/3", "2/3", 0.5003], ["Se", "12i", 0.0043, 0.3333, 0.8772]], "relaxed_in": "r²SCAN", "starting_structure": "a guess, made by putting other elements into another crystal's structure, and relaxing or resizing it with learned potentials"}, "values": {"unscreened_plasma_energy_of_free_electrons_eV": 2.28, "least_unscreened_plasma_energy_over_polarisations_eV": 1.55, "polarisation_of_plasmon_and_onset": "across c", "lowest_plasmon_eV": 0.72, "interband_onset_eV": null, "width_of_clear_window_above_plasmon_eV": 0.88, "reflectance_percent": {"450 nm": 43, "550 nm": 37, "633 nm": 38, "650 nm": 38}, "permittivity_at_633_nm": {"ε1": 15, "ε2": 7.8}, "interband_ε2": {"0.5 eV": 0.33, "0.75 eV": 0.01, "1 eV": 0.01, "1.25 eV": 0.16, "1.5 eV": 0.31, "2 eV": 8.2, "3 eV": 9.0, "5 eV": 11}, "colour_CIELAB": {"L*": 68, "a*": 0, "b*": -5, "C*": 5}, "sunlight_absorbed_by_an_opaque_piece_percent": 67, "daylight_through_a_10_nm_film_percent": 37, "width_of_hyperbolic_range_eV": 0.06, "absorption_of_a_small_sphere_in_water_um2_per_um3": {"400 to 700 nm": 8.3, "700 to 1350 nm": 0.48}, "mean_interband_ε2_from_800_to_2500_nm": 0.11}, "ground_state": {"method": "r²SCAN", "program": "dft", "energy_above_hull_meV_per_atom": 0, "magnetic_order": "none"}, "notes_on_the_results": {"notes": ["The free electrons' plasma energy is 2.28 eV (2.6 across c and 1.6 along c). The plasmon is given for light polarised across c, where the crystal conducts best. With the transitions between bands, the lowest plasmon lies at 0.72 eV, where that polarisation's ε₁ rises through zero and ε₂, with the free electrons' part, is 1.8. By axis, the lowest plasmons are: 0.72 eV across c and 0.56 eV along c.", "Up to 8 eV, the mean ε₂ of the transitions between bands has local peaks of 13 at 2.6 eV, 14 at 4.2 eV and 12 at 5.2 eV. For light polarised across c, the ε₂ of the transitions between bands is already over 1 at 0.3 eV, the lowest energy that is looked at, so no onset is given. But it falls under 1 higher up. Counting only energies below 5 eV, it stays there longest from 0.43 eV, and that stretch ends at 1.60 eV. It stays under 1 from the plasmon up to 1.60 eV, which is a clear window of 0.88 eV.", "At 633 nm, by axis, ε is 18 + 11i across c and 9.6 + 1.7i along c. Depending on the polarisation, it reflects 43% across c and 27% along c, a contrast of 16 points.", "Between 0.5 and 5 eV, a small sphere of it in water absorbs with its most prominent peak at 3.16 eV, where its cross-section for each volume is 27 μm² per μm³ and ε is 0.18 + 6.8i for the polarisation that absorbs most. By 5 eV that cross-section has risen further, to 33. The sphere's plasmon needs ε₁ near −3.5 and a small ε₂.", "From 0.60 eV to 0.66 eV the crystal is hyperbolic: ε₁ is negative for one polarisation and positive for another, and in both larger in size than ε₂. The loss matters least at 0.62 eV, where ε is −4.7 + 2.8i across c and 1.6 + 0.99i along c. Its lower end is set by the positive ε₁, and just beyond it ε is 0.83 + 1.1i along c. Its upper end is set by the negative ε₁, and just beyond it ε is −2.1 + 2.2i across c."]}, "run_times": {"this_property": ["r²SCAN single point with independent-particle optics (20 atoms, 196 k-points, 298 bands, k·p interpolation between the k-points): 8.1 min on 4 vCPUs (Intel Xeon)."]}}